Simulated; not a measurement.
{"formula": "ZrNb4Ir5", "space_group": "P4/mmm", "property": "relaxed structure and formation energy", "method": {"name": "r²SCAN", "program": "dft", "known_error": "On alloys and other crystals with few anions or none in our tests, it missed measured formation enthalpies by 0.05 eV per atom and volumes by 1.5% on average. Its competing phases and elements may have used any of our builds. Put on one zero, their energies agreed within 0.13 meV per atom in nine of ten, but about one magnetic run in fifty ended in another state."}, "notes": ["A learned potential took the relaxation's first steps, and DFT finished it. No distortion of lower symmetry was looked for, except any that an order of spins or orbitals brings, so the crystal may be unstable against one.", "The values with spin–orbit coupling rest on a further run, with no atom moved. All the others leave it out.", "The hull is built from a list of measured and predicted phases of these elements, in the same method. Most of those were relaxed by a learned potential and then loosely by DFT, which in a few left the potential's cell as it was.", "In our tests the cohesive energies of 22 transition metals missed by 0.4 eV per atom on average, and a compound carries its elements' errors in proportion.", "The states at the Fermi level are averaged over about 0.1 eV.", "A label such as Nb1 counts that element's sites, in the structure's order.", "The formation energy is relative to ω-Zr (lower in r²SCAN than its usual form), bcc Nb and fcc Ir.", "Our list of phases has no other structure of this formula, so none was compared."], "values": {"formation_energy_eV_per_atom": -0.611, "energy_above_hull_meV_per_atom": 56, "cohesive_energy_eV_per_atom": 7.31, "band_gap_eV": 0.0, "states_at_fermi_level_per_eV_per_atom": 0.81, "unenhanced_sommerfeld_coefficient_mJ_per_K2_per_mol_of_atoms": 1.9, "density_g_per_cm3": 14.62, "volume_Å3_per_atom": 16.17, "magnetic_order": "none", "formation_energy_with_spin_orbit_eV_per_atom": -0.607, "band_gap_with_spin_orbit_eV": 0.0, "states_at_fermi_level_with_spin_orbit_per_eV_per_atom": 0.83, "dimensions_of_bonding": 3, "is_polar": false, "nearest_neighbours_Å": {"Nb–Ir": 2.77, "Zr–Ir": 2.88}, "neighbours": {"Zr": "8 Ir at 2.88 Å and 4 Zr at 2.90 Å [cuboctahedron]", "Nb1": "8 Ir (4 at 2.77 and 4 at 2.80 Å) and 4 Nb at 2.90 Å [cuboctahedron]", "Nb2": "8 Ir (4 at 2.80 and 4 at 2.81 Å) and 4 Nb at 2.90 Å [cuboctahedron]", "Ir1": "8 Nb at 2.80 Å and 4 Ir at 2.90 Å [cuboctahedron]", "Ir2": "4 Nb at 2.77 Å, 4 Zr at 2.88 Å and 4 Ir at 2.90 Å [cuboctahedron]", "Ir3": "8 Nb (4 at 2.80 and 4 at 2.81 Å) and 4 Ir at 2.90 Å [cuboctahedron]"}, "shortest_distances_of_other_pairs_Å": {"Zr–Nb": 3.87}, "lowest_mixture_of_other_formulas": [{"formula": "NbIr", "space_group": "Cmcm", "share_of_atoms": 0.8, "formation_energy_eV_per_atom": -0.59}, {"formula": "ZrIr", "space_group": "Cmcm", "share_of_atoms": 0.2, "formation_energy_eV_per_atom": -0.972, "structure_is_from": "the Materials Project"}], "energy_above_that_mixture_meV_per_atom": 56}, "structure": {"cell": {"a": 2.902, "c": 19.202}, "sites": [["Zr", "1a", 0, 0, 0], ["Nb", "2g", 0, 0, 0.2014], ["Nb", "2g", 0, 0, 0.4006], ["Ir", "1d", 0.5, 0.5, 0.5], ["Ir", "2h", 0.5, 0.5, 0.1049], ["Ir", "2h", 0.5, 0.5, 0.3005]], "relaxed_in": "r²SCAN", "before_relaxation": {"source": "a calculated one from the Alexandria database", "space_group": "P4/mmm", "cell": {"a": 2.918, "c": 19.335}, "sites": [["Zr", "1a", 0, 0, 0], ["Nb", "2g", 0, 0, 0.2017], ["Nb", "2g", 0, 0, 0.4005], ["Ir", "1d", 0.5, 0.5, 0.5], ["Ir", "2h", 0.5, 0.5, 0.1047], ["Ir", "2h", 0.5, 0.5, 0.301]]}}, "notes_on_the_results": {"notes": ["No lower state came from starting with parallel or opposed spins. The first, coarse run had moments, which died in the relaxation."]}, "run_times": {"relaxation_and_ground_state": ["The learned potential PET-MAD, first guess at the structure, which DFT may not use (10 atoms): 9 s on 4 vCPUs (Intel Xeon).", "r²SCAN single point, 9 runs: from 9 s (10 atoms, 242 k-points, light settings) to 27 s (20 atoms, 98 k-points, spin-polarised, light settings) on 4 vCPUs (AMD EPYC), summing to 2.2 min.", "r²SCAN single point, 3 runs (20 atoms, spin-polarised, light settings): from 15 s (121 k-points) to 19 s (98 k-points) on 16 vCPUs (AMD EPYC), summing to 51 s.", "r²SCAN relaxation, 2 runs (10 atoms, 242 k-points, spin-polarised, 5 steps): 17 to 25 s each on 16 vCPUs (AMD EPYC).", "r²SCAN single point with band energies (10 atoms, 256 k-points, bands at 155 k-points): 10 s on 16 vCPUs (AMD EPYC).", "r²SCAN single point with density of states (10 atoms, 100 k-points, 800-point k-mesh for the density of states): 14 s on 4 vCPUs (AMD EPYC).", "r²SCAN+SOC single point with density of states (10 atoms, 100 k-points, 800-point k-mesh for the density of states): 19 s on 16 vCPUs (AMD EPYC).", "Together these used 43 vCPU-minutes."]}}